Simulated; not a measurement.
{"material": "Na on β-Ga₂O₃(100)", "family": "contacts to zinc oxide and gallium oxide", "design": {"semiconductor": "beta-Ga2O3", "face": "(100)", "contact": "Na"}, "name": "Na on β-Ga₂O₃(100)", "semiconductor": "beta-Ga2O3", "semiconductor_face": "(100)", "contact": "Na", "contact_structure": "bcc", "contact_space_group": "Im-3m", "spin": "none, so any magnetic order is left out", "terminating_element": null, "segregated_element": null, "method": "Periodic cells of alternating semiconductor and contact, each with two interfaces and its own orientation of the contact, which takes the strain. The learned potential PET-MAD chose each cell's endings and arrangement. The DFT code then relaxed all but the semiconductor's middle in r²SCAN (PAW, 480 eV). A barrier joins r²SCAN's Fermi level to the bulk's HSE06 band edges through the electrostatic potential in that middle. It and the interface energy are means of the cell's two interfaces. The interface energy is against the bulk semiconductor and the strained contact, whose strain energy is the learned potential's, at the chemical potentials given, which are in the middle of any range that is left free, and against the pure element for any added atoms. That with no reservoir has each cell at the potentials that favour it least, of those that the two crystals allow. A relaxation has settled once its forces are under 0.12 eV/Å and the next step promises under 0.03 eV, or once they are under 0.35 eV/Å and two steps have gained under 0.03 eV.", "check_against_measurements": {"summary": "This method failed its comparison with measurements on such contacts. Against published electron barriers of 28 contacts on ZnO and β-Ga₂O₃, it was 0.57 eV off (root mean square), and 0.28 eV too low on average. The difference between two contacts was 0.75 eV off, which is worse than the 0.25 eV of predicting none, as it makes barriers vary with the metal far more than measured ones do. Compounds and interface energies are unchecked. That comparison came before the search was made to favour stoichiometric faces, and a rerun of most of its cases was still worse than predicting none. The calculated gaps of ZnO and β-Ga₂O₃ are only 2.50 and 4.19 eV, against a measured 3.35 (as quoted in Allen's thesis, University of Canterbury, 2008) and 4.88 (as quoted by Mock et al., Physical Review B 96, 245205, 2017), so hole barriers are probably too low. So these values are this method's, and aren't known to be a real contact's.", "properties": {}}, "notes": ["every interface is clean and at 0 K; the search lets the outer 3 to 4 Å of each crystal mix, which for a reactive metal can take up most or all of the contact, as that may be only 11 Å thick", "the search is short and can miss the lowest arrangement, and the barriers have no image lowering or band bending", "the k-mesh is shifted to leave out the zone's centre, so states at a band's very edge aren't sampled; a negative barrier means that the Fermi level lies in the band, and its size is rough", "in choosing the cells, any more or less O than a stoichiometric face has was priced at whichever end of the semiconductor's range of chemical potentials favours it least"], "caution": "Some of these results are doubtful; see the notes after them.", "electron_barrier_eV": 0.12, "hole_barrier_eV": 4.07, "hse06_band_gap_eV": 4.19, "interface_energy_J_per_m2": -2.01, "interface_energy_with_no_reservoir_J_per_m2": -0.63, "values_are": "means over the cells", "cells_without_a_result": 0, "barrier_standard_error_eV": 0.27, "barrier_standard_error_is": "from the 0.27 eV by which such a contact's cells usually scatter", "chemical_potentials_against_the_elements_eV": {"Ga": -2.61, "O": -1.74, "Na": 0.0}, "cells": [{"contact_face": "(100)", "contact_strains_percent": [1.8, -2.8], "area_angstrom2": 35.3, "formula": "Ga35Na16O56", "electron_barrier_eV": 0.12, "hole_barrier_eV": 4.07, "interface_energy_J_per_m2": -2.01, "rough_electron_barriers_at_the_semiconductors_upper_and_lower_faces_from_the_field_in_its_middle_eV": [0.23, 0.0], "k_mesh": [6, 4, 1], "largest_force_eV_per_angstrom": 0.106, "relaxation_settled": true, "thickest_mixed_layer_angstrom": 2.9, "contact_atoms": 16, "contact_atoms_over_3.6_angstrom_from_the_semiconductors": 5, "structure_from_the_learned_potential": {"lattice_angstrom": [[0.0, 5.808, 0.0], [-6.077, 0.0, 0.0], [0.891, -0.637, 40.695]], "species": ["Na", "O", "Na", "Na", "O", "O", "Ga", "Ga", "O", "O", "Na", "Na", "O", "O", "O", "O", "Ga", "Ga", "Ga", "Ga", "O", "O", "O", "O", "Ga", "Ga", "Ga", "Ga", "O", "O", "O", "O", "O", "O", "O", "O", "Ga", "Ga", "Ga", "Ga", "O", "O", "O", "O", "Ga", "Ga", "Ga", "Ga", "O", "O", "O", "O", "O", "O", "O", "O", "Ga", "Ga", "Ga", "Ga", "O", "O", "O", "O", "Ga", "Ga", "Ga", "Ga", "O", "O", "O", "O", "O", "O", "O", "O", "Ga", "Ga", "Ga", "Ga", "O", "O", "O", "O", "Ga", "Ga", "Ga", "Ga", "O", "O", "O", "O", "O", "Ga", "Na", "Na", "Na", "O", "O", "Na", "Na", "Na", "Na", "Na", "Na", "Na", "Na"], "cartesian_positions_angstrom": [[-5.809, 1.484, -15.93], [-1.483, 3.062, -15.566], [-2.798, 5.113, -15.53], [-6.028, 4.572, -14.953], [-4.519, 0.376, -14.164], [-1.388, 0.392, -14.155], [-1.57, 2.182, -13.957], [-4.557, 1.846, -13.145], [0.002, 2.922, -13.026], [-3.028, 2.869, -12.951], [-2.945, 5.175, -12.781], [-0.051, 5.345, -12.544], [-4.589, 1.481, -11.182], [-4.552, 4.218, -11.044], [-1.517, 4.318, -11.029], [-1.511, 1.594, -11.013], [-0.05, 2.92, -10.906], [-2.978, 2.925, -10.9], [-4.553, -0.044, -9.993], [-1.52, 0.057, -9.947], [-6.055, 0.066, -8.994], [-3.056, 0.074, -8.992], [-6.068, 2.891, -8.984], [-3.046, 2.89, -8.985], [-1.518, 2.911, -7.901], [-4.558, 2.909, -7.89], [-6.072, 5.737, -7.025], [-3.042, 5.738, -7.022], [-1.519, 4.532, -7.063], [-4.556, 4.525, -7.041], [-1.518, 1.338, -6.926], [-4.556, 1.339, -6.91], [-3.034, 0.148, -5.077], [-0.003, 0.147, -5.078], [-3.038, 2.77, -4.931], [0.0, 2.77, -4.931], [-1.519, 1.561, -4.864], [-4.557, 1.561, -4.864], [-3.038, 4.38, -4.054], [0.0, 4.38, -4.054], [-1.519, 4.423, -3.02], [-4.557, 4.423, -3.02], [-1.519, 1.426, -2.931], [-4.557, 1.426, -2.931], [0.0, 1.469, -1.897], [-3.038, 1.469, -1.897], [-1.519, 4.288, -1.087], [-4.557, 4.288, -1.087], [0.0, 3.079, -1.02], [-3.038, 3.079, -1.02], [0.0, 5.69, -0.913], [-3.038, 5.69, -0.913], [-1.519, 4.504, 0.913], [-4.557, 4.504, 0.913], [-1.519, 1.308, 1.02], [-4.557, 1.308, 1.02], [0.0, 0.099, 1.087], [-3.038, 0.099, 1.087], [-1.519, 2.918, 1.897], [-4.557, 2.918, 1.897], [0.0, 2.961, 2.931], [-3.038, 2.961, 2.931], [0.0, 5.772, 3.02], [-3.038, 5.772, 3.02], [-4.557, 0.006, 4.054], [-1.519, 0.006, 4.054], [0.0, 2.826, 4.864], [-3.038, 2.826, 4.864], [-4.557, 1.616, 4.931], [-1.519, 1.616, 4.931], [-4.556, 4.237, 5.081], [-1.52, 4.235, 5.069], [-0.016, 3.043, 6.904], [-3.021, 3.047, 6.909], [-0.014, 5.646, 7.026], [-3.023, 5.644, 7.037], [-4.559, 4.452, 7.037], [-1.517, 4.432, 7.043], [-3.008, 1.462, 7.85], [-0.038, 1.459, 7.849], [-4.564, 1.495, 8.851], [-1.521, 1.484, 8.989], [-4.562, 4.308, 8.989], [-1.503, 4.319, 9.054], [-3.053, 4.319, 10.017], [-6.049, 4.388, 10.041], [-4.55, 1.469, 10.705], [-1.588, 1.363, 10.922], [-6.008, 0.201, 10.959], [-3.095, 2.729, 10.998], [-3.134, 0.079, 11.054], [-5.938, 2.881, 11.188], [-1.472, 1.444, 12.814], [-0.205, 2.72, 13.175], [-5.951, 5.759, 13.224], [-3.021, 2.937, 13.265], [-2.851, 5.762, 13.388], [-4.818, 1.839, 13.824], [-1.13, 4.114, 13.892], [-4.615, 1.622, 16.059], [-1.248, 4.311, 16.117], [-1.474, 1.539, 18.431], [-4.371, 4.408, 18.321], [-4.498, 1.404, 20.464], [-1.359, 4.508, 20.472], [-1.448, 1.81, 23.124], [-4.363, 4.226, 22.222]]}, "structure_relaxed_in_r2scan": {"lattice_angstrom": [[0.0, 5.808, 0.0], [-6.077, 0.0, 0.0], [0.837, -0.804, 40.626]], "species": ["Na", "O", "Na", "Na", "O", "O", "Ga", "Ga", "O", "O", "Na", "Na", "O", "O", "O", "O", "Ga", "Ga", "Ga", "Ga", "O", "O", "O", "O", "Ga", "Ga", "Ga", "Ga", "O", "O", "O", "O", "O", "O", "O", "O", "Ga", "Ga", "Ga", "Ga", "O", "O", "O", "O", "Ga", "Ga", "Ga", "Ga", "O", "O", "O", "O", "O", "O", "O", "O", "Ga", "Ga", "Ga", "Ga", "O", "O", "O", "O", "Ga", "Ga", "Ga", "Ga", "O", "O", "O", "O", "O", "O", "O", "O", "Ga", "Ga", "Ga", "Ga", "O", "O", "O", "O", "Ga", "Ga", "Ga", "Ga", "O", "O", "O", "O", "O", "Ga", "Na", "Na", "Na", "O", "O", "Na", "Na", "Na", "Na", "Na", "Na", "Na", "Na"], "cartesian_positions_angstrom": [[-5.765, 1.617, -16.136], [-1.47, 3.09, -15.534], [-2.807, 5.244, -15.636], [-6.036, 4.689, -15.197], [-4.541, 0.351, -14.144], [-1.421, 0.383, -14.117], [-1.56, 2.169, -13.978], [-4.563, 1.828, -13.165], [-0.012, 2.87, -12.938], [-3.022, 2.82, -12.902], [-2.951, 5.101, -12.874], [-0.035, 5.227, -12.659], [-4.577, 1.496, -11.117], [-4.554, 4.217, -10.998], [-1.52, 4.303, -10.989], [-1.516, 1.603, -10.912], [-0.047, 2.903, -10.913], [-2.988, 2.908, -10.904], [-4.555, -0.032, -9.99], [-1.522, 0.037, -9.938], [-6.057, 0.048, -8.952], [-3.059, 0.052, -8.949], [-6.066, 2.9, -8.945], [-3.05, 2.899, -8.944], [-1.518, 2.913, -7.904], [-4.559, 2.918, -7.882], [-6.074, 5.73, -7.023], [-3.042, 5.73, -7.021], [-1.52, 4.518, -6.994], [-4.558, 4.516, -6.963], [-1.52, 1.339, -6.883], [-4.558, 1.34, -6.87], [-3.035, 0.157, -5.038], [-0.003, 0.157, -5.038], [-3.038, 2.77, -4.931], [0.0, 2.77, -4.931], [-1.519, 1.561, -4.864], [-4.557, 1.561, -4.864], [-3.038, 4.38, -4.054], [0.0, 4.38, -4.054], [-1.519, 4.423, -3.02], [-4.557, 4.423, -3.02], [-1.519, 1.426, -2.931], [-4.557, 1.426, -2.931], [0.0, 1.469, -1.897], [-3.038, 1.469, -1.897], [-1.519, 4.288, -1.087], [-4.557, 4.288, -1.087], [0.0, 3.079, -1.02], [-3.038, 3.079, -1.02], [0.0, 5.69, -0.913], [-3.038, 5.69, -0.913], [-1.519, 4.504, 0.913], [-4.557, 4.504, 0.913], [-1.519, 1.308, 1.02], [-4.557, 1.308, 1.02], [0.0, 0.099, 1.087], [-3.038, 0.099, 1.087], [-1.519, 2.918, 1.897], [-4.557, 2.918, 1.897], [0.0, 2.961, 2.931], [-3.038, 2.961, 2.931], [0.0, 5.772, 3.02], [-3.038, 5.772, 3.02], [-4.557, 0.006, 4.054], [-1.519, 0.006, 4.054], [0.0, 2.826, 4.864], [-3.038, 2.826, 4.864], [-4.557, 1.616, 4.931], [-1.519, 1.616, 4.931], [-4.559, 4.228, 5.043], [-1.522, 4.226, 5.034], [-0.016, 3.039, 6.872], [-3.029, 3.042, 6.873], [-0.014, 5.656, 6.97], [-3.032, 5.66, 6.978], [-4.561, 4.456, 7.042], [-1.522, 4.44, 7.054], [-3.024, 1.46, 7.872], [-0.032, 1.452, 7.869], [-4.569, 1.49, 8.86], [-1.526, 1.478, 8.954], [-4.564, 4.316, 8.956], [-1.516, 4.328, 9.008], [-3.058, 4.324, 10.019], [-6.059, 4.369, 10.025], [-4.557, 1.46, 10.768], [-1.589, 1.36, 10.946], [-6.025, 0.182, 10.911], [-3.091, 2.728, 10.954], [-3.129, 0.09, 11.011], [-5.983, 2.846, 11.109], [-1.476, 1.432, 12.807], [-0.183, 2.693, 13.185], [-5.954, 5.708, 13.225], [-3.001, 3.002, 13.276], [-2.876, 5.853, 13.661], [-4.752, 1.75, 13.578], [-1.1, 4.076, 13.883], [-4.646, 1.675, 15.925], [-1.17, 4.31, 16.105], [-1.532, 1.586, 18.526], [-4.237, 4.479, 18.232], [-4.538, 1.452, 20.277], [-1.242, 4.556, 20.407], [-1.52, 1.851, 23.049], [-4.256, 4.255, 21.945]]}}], "notes_on_the_results": {"notes": ["in cell 1 one or more of the contact's atoms have at least four O neighbours, as in their oxide, which the mixed layer's thickness can miss; the barrier is that of this reacted interface", "in cell 1 the two interfaces together hold much more O than the semiconductor's formula gives, as the search could add and remove atoms; a real contact with less O to draw on could have another barrier", "at electron barriers under 0.31 eV the Fermi level is inside r²SCAN's own conduction band, whose electrons may hold the barrier up", "in its cell the two crystals have mixed, so the interface isn't abrupt: the barrier there is that of the mixed layer found, and not of the contact's own crystal and face, and the interface energy includes the heat of that reaction, as far as this thin cell and short search let it go", "the search could add or remove atoms at the chemical potentials given, as if from a reservoir, and the interface energy includes what that gained; had the two crystals been their only source, with pure elements left over, the same cells would give −0.63 J/m², or less if those elements reacted in turn", "the valence edge is the highest level on the k-mesh, without spin–orbit coupling, so the gap and the hole barrier may be a little over this method's converged values"]}, "run_times": ["structure search with the learned potential PET-MAD (107 atoms): 429 s on 16 vCPUs (AMD EPYC).", "r²SCAN relaxation (107 atoms): 76 s on 16 vCPUs (AMD EPYC).", "r²SCAN single point (107 atoms): 326 s on 16 vCPUs (AMD EPYC)."]}